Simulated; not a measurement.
{"formula": "BaIrIn4", "space_group": "Pmma", "property": "shifts of the vibrations at Γ with pressure", "method": {"name": "harmonic modes at Γ, from force constants by perturbation theory in r²SCAN, in cells with 2% less and more volume, with the shape and atoms relaxed", "program": "The DFT code, with our own scripts for the modes and their slopes", "known_error": "In our only test on a metal, Sb, the slope was nearly twice the measured one, while in 14 insulators without moments, half of 62 measured slopes, all under 10 cm⁻¹ per GPa, were met within 0.4."}, "notes": ["A Grüneisen parameter is −d ln ν/d ln V, and a slope is that times the frequency over the bulk modulus, both at zero pressure and 0 K.", "Under 50 cm⁻¹ neither a Grüneisen parameter nor a slope counts as a value, since a small error in the forces can change them much.", "In our tests, two codes' Grüneisen parameters differed by up to 0.15 for lines above 170 cm⁻¹, and mostly by up to 0.4 for those from 90 to 150, and none under 90 was compared. For a line near 90 cm⁻¹ that pressure softens fast, they were −5.9 and −4.4.", "In our tests on 20 non-magnetic metals in r²SCAN, 1.5 times the k-points along each axis changed the highest line's Grüneisen parameter by 3% or less in 18, and by 10 and 14% in the other two.", "The k-points can move a metal's low modes far: in our tests a denser mesh raised one by half in one metal, and made a large imaginary one real in another.", "The values leave out spin–orbit coupling."], "caution": "Some of these results are doubtful; see the notes after them.", "structure": {"cell": {"a": 8.705, "b": 4.416, "c": 8.006}, "sites": [["Ba", "2e", 0.25, 0, 0.395], ["Ir", "2e", 0.25, 0, 0.8191], ["In", "2a", 0, 0, 0], ["In", "2f", 0.25, 0.5, 0.0567], ["In", "4j", 0.0695, 0.5, 0.7055]], "relaxed_in": "r²SCAN", "starting_structure": "a measured one from the Crystallography Open Database"}, "values": {"highest_mode_slope_cm-1_per_GPa": 3.9, "highest_mode_gruneisen_parameter": 0.9, "least_gruneisen_parameter_of_modes_from_50_cm-1": 0.9, "modes": [{"frequency_cm-1": 47, "symmetry": "B3u", "allowed_in": "infrared", "gruneisen_parameter": null, "slope_cm-1_per_GPa": null, "kinetic_energy_and_motion": "In 97%"}, {"frequency_cm-1": 56, "symmetry": "B3u", "allowed_in": "infrared", "gruneisen_parameter": 1.8, "slope_cm-1_per_GPa": 1.9, "kinetic_energy_and_motion": "Ba 56%, Ir 25%, In 19%"}, {"frequency_cm-1": 56, "symmetry": "Ag", "allowed_in": "Raman", "gruneisen_parameter": 1.9, "slope_cm-1_per_GPa": 1.9, "kinetic_energy_and_motion": "In 58%, Ba 31%"}, {"frequency_cm-1": 58, "symmetry": "B2g", "allowed_in": "Raman", "gruneisen_parameter": 2.1, "slope_cm-1_per_GPa": 2.3, "kinetic_energy_and_motion": "Ba 60%, In 39%"}, {"frequency_cm-1": 65, "symmetry": "B3g", "allowed_in": "Raman", "gruneisen_parameter": 1.5, "slope_cm-1_per_GPa": 1.8, "kinetic_energy_and_motion": "Ir 60%, In 36%"}, {"frequency_cm-1": 67, "symmetry": "B2u", "allowed_in": "infrared", "gruneisen_parameter": 0.9, "slope_cm-1_per_GPa": 1.1, "kinetic_energy_and_motion": "In 75%, Ir 24%"}, {"frequency_cm-1": 69, "symmetry": "B1u", "allowed_in": "infrared", "gruneisen_parameter": 2.2, "slope_cm-1_per_GPa": 2.8, "kinetic_energy_and_motion": "In 47%, Ir 46%"}, {"frequency_cm-1": 73, "symmetry": "B2g", "allowed_in": "Raman", "gruneisen_parameter": 1.7, "slope_cm-1_per_GPa": 2.3, "kinetic_energy_and_motion": "In 99%"}, {"frequency_cm-1": 76, "symmetry": "Au", "allowed_in": "neither Raman nor infrared", "gruneisen_parameter": 1.5, "slope_cm-1_per_GPa": 2.1, "kinetic_energy_and_motion": "In 100%"}, {"frequency_cm-1": 80, "symmetry": "B3g", "allowed_in": "Raman", "gruneisen_parameter": 2.2, "slope_cm-1_per_GPa": 3.2, "kinetic_energy_and_motion": "Ba 79%, In 20%"}, {"frequency_cm-1": 90, "symmetry": "B2u", "allowed_in": "infrared", "gruneisen_parameter": 2.3, "slope_cm-1_per_GPa": 3.9, "kinetic_energy_and_motion": "Ba 74%, Ir 22%"}, {"frequency_cm-1": 94, "symmetry": "B3u", "allowed_in": "infrared", "gruneisen_parameter": 1.5, "slope_cm-1_per_GPa": 2.7, "kinetic_energy_and_motion": "In 68%, Ba 19%"}, {"frequency_cm-1": 94, "symmetry": "B1u", "allowed_in": "infrared", "gruneisen_parameter": 1.5, "slope_cm-1_per_GPa": 2.6, "kinetic_energy_and_motion": "In 81%"}, {"frequency_cm-1": 96, "symmetry": "B3u", "allowed_in": "infrared", "gruneisen_parameter": 2.0, "slope_cm-1_per_GPa": 3.5, "kinetic_energy_and_motion": "In 92%"}, {"frequency_cm-1": 97, "symmetry": "Ag", "allowed_in": "Raman", "gruneisen_parameter": 1.6, "slope_cm-1_per_GPa": 3.0, "kinetic_energy_and_motion": "In 52%, Ir 28%, Ba 21%"}, {"frequency_cm-1": 99, "symmetry": "B2g", "allowed_in": "Raman", "gruneisen_parameter": 1.9, "slope_cm-1_per_GPa": 3.4, "kinetic_energy_and_motion": "In 63%, Ba 29%"}, {"frequency_cm-1": 103, "symmetry": "B1g", "allowed_in": "Raman", "gruneisen_parameter": 1.6, "slope_cm-1_per_GPa": 3.1, "kinetic_energy_and_motion": "In 100%"}, {"frequency_cm-1": 104, "symmetry": "B1u", "allowed_in": "infrared", "gruneisen_parameter": 1.4, "slope_cm-1_per_GPa": 2.8, "kinetic_energy_and_motion": "In 73%, Ba 26%"}, {"frequency_cm-1": 109, "symmetry": "Au", "allowed_in": "neither Raman nor infrared", "gruneisen_parameter": 1.2, "slope_cm-1_per_GPa": 2.5, "kinetic_energy_and_motion": "In 100%"}, {"frequency_cm-1": 110, "symmetry": "B2g", "allowed_in": "Raman", "gruneisen_parameter": 1.7, "slope_cm-1_per_GPa": 3.4, "kinetic_energy_and_motion": "In 79%"}, {"frequency_cm-1": 110, "symmetry": "Ag", "allowed_in": "Raman", "gruneisen_parameter": 1.8, "slope_cm-1_per_GPa": 3.8, "kinetic_energy_and_motion": "In 61%, Ba 24%, Ir 15%"}, {"frequency_cm-1": 111, "symmetry": "B1u", "allowed_in": "infrared", "gruneisen_parameter": 1.8, "slope_cm-1_per_GPa": 3.8, "kinetic_energy_and_motion": "In 63%, Ba 35%"}, {"frequency_cm-1": 112, "symmetry": "B3g", "allowed_in": "Raman", "gruneisen_parameter": 1.9, "slope_cm-1_per_GPa": 4.0, "kinetic_energy_and_motion": "In 79%, Ba 16%"}, {"frequency_cm-1": 115, "symmetry": "B2u", "allowed_in": "infrared", "gruneisen_parameter": 1.6, "slope_cm-1_per_GPa": 3.5, "kinetic_energy_and_motion": "In 87%"}, {"frequency_cm-1": 119, "symmetry": "Ag", "allowed_in": "Raman", "gruneisen_parameter": 1.7, "slope_cm-1_per_GPa": 3.7, "kinetic_energy_and_motion": "Ir 46%, In 40%"}, {"frequency_cm-1": 119, "symmetry": "B3u", "allowed_in": "infrared", "gruneisen_parameter": 1.3, "slope_cm-1_per_GPa": 2.8, "kinetic_energy_and_motion": "In 92%"}, {"frequency_cm-1": 136, "symmetry": "B1u", "allowed_in": "infrared", "gruneisen_parameter": 1.2, "slope_cm-1_per_GPa": 3.0, "kinetic_energy_and_motion": "In 91%"}, {"frequency_cm-1": 136, "symmetry": "B3g", "allowed_in": "Raman", "gruneisen_parameter": 1.4, "slope_cm-1_per_GPa": 3.6, "kinetic_energy_and_motion": "In 65%, Ir 34%"}, {"frequency_cm-1": 140, "symmetry": "Ag", "allowed_in": "Raman", "gruneisen_parameter": 1.3, "slope_cm-1_per_GPa": 3.4, "kinetic_energy_and_motion": "In 89%"}, {"frequency_cm-1": 143, "symmetry": "B2g", "allowed_in": "Raman", "gruneisen_parameter": 1.4, "slope_cm-1_per_GPa": 3.6, "kinetic_energy_and_motion": "Ir 76%, In 20%"}, {"frequency_cm-1": 149, "symmetry": "B2u", "allowed_in": "infrared", "gruneisen_parameter": 1.5, "slope_cm-1_per_GPa": 4.1, "kinetic_energy_and_motion": "In 75%, Ir 20%"}, {"frequency_cm-1": 217, "symmetry": "B1u", "allowed_in": "infrared", "gruneisen_parameter": 1.01, "slope_cm-1_per_GPa": 4.1, "kinetic_energy_and_motion": "In 87%"}, {"frequency_cm-1": 231, "symmetry": "B3u", "allowed_in": "infrared", "gruneisen_parameter": 0.9, "slope_cm-1_per_GPa": 3.9, "kinetic_energy_and_motion": "In 73%, Ir 27%"}], "bulk_modulus_GPa": 54, "percent_change_of_axes_for_1_percent_of_volume": {"a": 0.33, "b": 0.17, "c": 0.5}}, "ground_state": {"method": "r²SCAN", "program": "dft", "energy_above_hull_meV_per_atom": 2, "magnetic_order": "none"}, "notes_on_the_results": {"notes": ["If it's really a metal, free electrons largely hide the infrared lines.", "A separate calculation of its harmonic spectrum, by frozen waves, found no imaginary mode at its own wavevectors."]}, "run_times": {"this_property": ["r²SCAN relaxation in a fixed cell, 8 runs (12 atoms, 300 k-points): from 12 s (1 step) to 30 s (4 steps) on 16 vCPUs (AMD EPYC), summing to 3.1 min.", "r²SCAN DFPT Γ-point phonons with their ground state, 3 runs (12 atoms, 300 k-points): 24 to 28 min each on 16 vCPUs (AMD EPYC), summing to 78 min.", "Together these used 22 vCPU-hours."]}}